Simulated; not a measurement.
{"material": "P4/mmm MnPt(101) on Fd-3m LaRh₂(111)", "family": "joints between two conductors", "design": {"substrate": "LaRh2", "film": "MnPt", "fit": 1}, "method": "One abrupt interface between two stoichiometric slabs in vacuum, at 0 K, with the film strained to the substrate. Indices are on the axes of each space group's standard setting. Each crystal was relaxed beforehand in r²SCAN+rVV10 in VASP. The learned potential PET-MAD ranked its faces and endings, and with D3 chose the arrangement, and but for magnetic metals and some other magnets set the film's thinning and inner displacements and each slab's far face, which DFT holds as they are. r²SCAN+rVV10 in our DFT code (PAW, 480 eV, dipole correction) relaxed up to 6 Å on each side of the interface, and the same atoms of each slab alone, for up to three pairs of endings. The values are those of the pair with the highest work of separation less the cost of its two cuts, which is the potential's less what the bare slabs gain in DFT.", "check_against_measurements": {"summary": "The works were compared with published values for 30 pairs. The 6 pairs of solid elements, whose values rest on estimated surface energies, were 0.27 J/m² off (root mean square), but the 24 of a metal on a carbide, nitride or boride, mostly measured as liquid drops and then raised by 28% (the median by which the solid metals' calculated surface energies exceed their liquids' measured surface tensions), were 1.3 J/m² too high on average, and their differences hardly beat predicting none (1.15 against 1.26 J/m²). The work functions of 41 faces, nearly all of elements, were 0.31 eV off, and 0.11 eV too low on average. Works between other compounds, and the distance, are unchecked. About a fifth of the library was added after this comparison: most of its magnets, ordered alloys and semimetals, every crystal of over 24 atoms, and those with Pr, Nd or a noble gas.", "properties": {"work of separation": {"bar": "missed, with an error in a change of 1.18 J/m², against a bar of 0.45 and 1.44 for predicting no change", "least_change_taken_as_resolved": "1.45 J/m²"}, "contact potential": {"bar": "missed, with an error in a change of 0.41 eV, against a bar of 0.30 and 0.82 for predicting no change", "least_change_taken_as_resolved": "0.45 eV"}}}, "warnings": ["r²SCAN often makes a magnetic metal's moments too large, as it may MnPt's.", "Nothing tests how far the two crystals would react in time, or whether this interface could be grown. Other faces, endings or oxygen contents can give very different values."], "substrate": {"formula": "LaRh2", "space_group": "Fd-3m", "lattice_lengths_A": [7.628, 7.628, 7.628], "face": "(111)", "cells_in_the_ending": 1, "outer_planes_before_relaxing": "Rh, La at 0.6 Å, Rh₃ at 2.2 Å", "on_the_relaxed_bare_face": "each element's outermost atom lies at a depth of 0.0 Å for Rh and 0.3 Å for La", "bare_work_function_eV": 3.05}, "film": {"formula": "MnPt", "space_group": "P4/mmm", "lattice_lengths_A": [2.826, 2.826, 3.649], "face": "(101)", "cells_in_the_ending": 1, "outer_planes_before_relaxing": "Mn₂Pt₂, Mn₂Pt₂ at 2.2 Å", "on_the_relaxed_bare_face": "each element's outermost atom lies at a depth of 0.0 Å for Mn and 0.1 Å for Pt", "note": "The lattice lengths are the unstrained crystal's, and the bare levels the strained film's.", "bare_work_function_eV": 5.09}, "fit": "1 cell of MnPt(101) on 1 of LaRh₂(111), with [1-1-1] along [10-1], in 25.2 Å² and 42 atoms; the film is strained by +1.2% and −4.5% in the plane and +1.8% along its normal", "values": {"work_of_separation_J_per_m2": 2.96, "shortest_distance_across_A": 2.66, "contact_potential_eV": 2.04}, "standard_errors": {}, "definitions": {"work_of_separation_J_per_m2": "The energy to part the interface into two relaxed slabs, with the film still strained.", "shortest_distance_across_A": "The shortest distance between an atom of the substrate and one of the film.", "contact_potential_eV": "The film's work function less the substrate's, on the bare faces that join."}, "search": ["the learned potential PET-MAD, with D3's dispersion, relaxed 32 placings of 2 pairs of endings, and has a work of separation of 3.51 J/m² for this one", "LaRh₂ ends, before relaxing and in one cell of its face, in Rh, La at 0.6 Å, Rh₃ at 2.2 Å", "MnPt ends, before relaxing and in one cell of its face, in Mn₂Pt₂, Mn₂Pt₂ at 2.2 Å", "MnPt's (101) is (111) on the fcc-like axes that are often used for it", "the potential has no spin, and was given V in place of Mn", "in the search, magnetic MnPt kept its bulk's structure throughout"], "other_endings": [], "bonding": "shortest distance across 2.66 Å (Pt–Rh, the film's atom first); contacts within 1.17 times their covalent radii and 0.7 Å of both atoms' shortest: Pt–Rh 4.0 per nm² at 2.66 Å, Mn–Rh 7.9 per nm² at 2.66 Å, Pt–La 4.0 per nm² at 2.77 Å", "magnetism": ["bulk MnPt is antiferromagnetic, with 4.0 µB on Mn, which came lowest from 6 collinear starts in VASP's r²SCAN before it was relaxed, by 72 meV for each magnetic atom; longer and non-collinear orders weren't tried, and the real crystal's may differ", "in our DFT code's spheres, which differ from VASP's, its magnetic atoms nearest the interface have 4.0 µB on Mn, against 4.1 µB on Mn at the bare face; inside the slab they have 4.0 µB on Mn", "MnPt's cells are counted as magnetic ones, and its slab's moments needn't cancel", "with spins started as in the bulk, the joined cell has 0.0 µB, and its parts 0.0"], "moments_of_the_structures_atoms_bohr_magnetons": [-0.0, 0.01, -0.0, -0.01, -0.0, 0.0, -0.0, -0.0, -0.0, 0.0, 0.0, -0.0, 0.0, 0.03, 0.0, -0.03, 0.0, -0.0, 4.12, 0.0, -4.12, 0.0, 4.0, 0.0, -4.0, 0.0, 3.96, -0.0, -3.95, 0.0, 3.95, -0.0, -3.95, -0.0, 3.92, 0.0, -3.91, 0.0, 4.0, -0.0, -4.0, 0.0], "structure": {"cell_A": [[5.394, 0.0, 0.0], [-2.697, 4.671, 0.0], [0.0, 0.0, 40.32]], "symbols": "La Rh Rh Rh La Rh La Rh Rh Rh La Rh La Rh Rh Rh La Rh Mn Pt Mn Pt Mn Pt Mn Pt Mn Pt Mn Pt Mn Pt Mn Pt Mn Pt Mn Pt Mn Pt Mn Pt", "substrate_atoms": 18, "positions_from_the_learned_potential_A": [[0.01, 3.12, 7.21], [4.07, 0.77, 8.67], [1.34, 0.76, 8.66], [2.7, 3.14, 8.66], [-0.0, 3.11, 10.41], [2.7, 1.55, 10.79], [2.69, 4.67, 11.41], [1.35, 2.34, 13.05], [-1.35, 2.34, 13.05], [2.7, -0.0, 13.05], [-0.0, 0.01, 14.71], [0.0, 3.12, 15.27], [2.7, 1.56, 15.78], [-1.36, 3.91, 17.43], [1.33, 3.9, 17.47], [0.0, 1.56, 17.44], [2.65, 1.57, 19.04], [2.65, 4.67, 19.74], [0.08, 1.63, 33.11], [1.43, 3.97, 33.11], [-1.27, 3.97, 33.11], [2.78, 1.63, 33.11], [2.94, 0.17, 30.83], [-1.1, 2.51, 30.83], [1.6, 2.51, 30.83], [0.25, 0.17, 30.83], [3.11, 3.38, 28.56], [1.76, 1.05, 28.56], [4.46, 1.05, 28.56], [0.42, 3.38, 28.56], [0.58, 1.92, 26.28], [1.93, 4.26, 26.28], [-0.77, 4.26, 26.28], [3.28, 1.92, 26.28], [3.45, 0.46, 24.01], [-0.6, 2.8, 24.01], [2.1, 2.8, 24.01], [0.75, 0.46, 24.01], [-1.78, 3.67, 21.73], [2.27, 1.34, 21.73], [-0.43, 1.34, 21.73], [0.92, 3.67, 21.73]], "relaxed_positions_A": [[0.01, 3.12, 7.21], [4.07, 0.77, 8.67], [1.34, 0.76, 8.66], [2.7, 3.14, 8.66], [-0.0, 3.11, 10.41], [2.7, 1.55, 10.79], [2.69, 4.67, 11.41], [1.35, 2.34, 13.05], [-1.35, 2.34, 13.05], [2.7, 0.0, 13.05], [-0.0, -0.0, 14.72], [-0.02, 3.11, 15.24], [2.69, 1.55, 15.84], [-1.37, 3.86, 17.44], [1.33, 3.88, 17.4], [-0.04, 1.56, 17.46], [2.62, 1.51, 19.18], [2.64, 4.64, 19.58], [0.6, 1.91, 33.13], [1.94, 4.24, 33.13], [-0.75, 4.24, 33.13], [3.29, 1.91, 33.13], [3.46, 0.45, 30.85], [-0.59, 2.78, 30.85], [2.11, 2.78, 30.85], [0.76, 0.45, 30.85], [3.63, 3.66, 28.58], [2.28, 1.32, 28.58], [4.98, 1.32, 28.58], [0.93, 3.66, 28.58], [1.05, 2.18, 26.32], [2.4, 4.51, 26.35], [-0.29, 4.5, 26.32], [3.75, 2.17, 26.33], [3.89, 0.66, 24.08], [-0.19, 3.01, 24.03], [2.51, 3.05, 24.09], [1.16, 0.68, 24.09], [-1.35, 3.9, 21.71], [2.71, 1.58, 21.95], [0.0, 1.57, 21.71], [1.34, 3.9, 21.78]], "largest_force_eV_per_A": 0.048}, "run_times": ["structure search with the learned potential PET-MAD and D3 (42 atoms): 101 s on 16 vCPUs (Intel Xeon).", "r²SCAN+rVV10 relaxation of a slab in our DFT code, 2 runs (24 to 42 atoms): 82 to 732 s each on 16 vCPUs (AMD EPYC, Intel Xeon).", "r²SCAN+rVV10 single point of a slab in our DFT code, 2 runs (24 to 42 atoms): 66 to 293 s each on 16 vCPUs (AMD EPYC).", "r²SCAN+rVV10 relaxation of a slab in our DFT code (18 atoms): 84 s on 16 vCPUs (AMD EPYC).", "r²SCAN+rVV10 single point of a slab in our DFT code (18 atoms): 59 s on 16 vCPUs (AMD EPYC)."]}